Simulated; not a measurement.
{"formula": "Li2La2Ti3O10", "space_group": "I4/mmm", "property": "elastic stiffness", "method": {"name": "r²SCAN, from the stresses under strains of about 1% with the atoms relaxed, at 0 K", "program": "dft", "known_error": "In our tests of r²SCAN on semiconductors and insulators without moments, the bulk modulus was typically 6% from the measured one (167 crystals), and the shear modulus 4%, mostly too high (57)."}, "notes": ["The constants are the independent ones, in Voigt's notation, with x along a and y in the plane of a and b.", "The first three moduli are a polycrystal's, as Hill's means of Reuss's and Voigt's bounds, and they give the sound speeds and the Debye temperature. The hydrostatic bulk modulus is a single crystal's, in the limit of zero pressure. The minimum conductivity is Cahill's estimate of what vibrations alone would carry in the same solid fully disordered, at high temperature, and isn't the crystal's.", "An elastically stable crystal can still have unstable vibrations.", "The remaining notes are on the crystal's structure and ground state.", "The gap in r²SCAN is typically 20 to 30% too narrow, by our tests."], "structure": {"cell": {"a": 3.851, "c": 26.351}, "sites": [["Li", "4d", 0, 0.5, 0.25], ["La", "4e", 0, 0, 0.4183], ["Ti", "2a", 0, 0, 0], ["Ti", "4e", 0, 0, 0.1591], ["O", "4c", 0, 0.5, 0], ["O", "4e", 0, 0, 0.0731], ["O", "4e", 0, 0, 0.2261], ["O", "8g", 0, 0.5, 0.144]], "relaxed_in": "r²SCAN", "starting_structure": "a calculated one from the Materials Project"}, "values": {"bulk_modulus_GPa": 131, "shear_modulus_GPa": 79.7, "young_modulus_GPa": 199, "poisson_ratio": 0.25, "elastically_stable": true, "elastic_constants_GPa": {"C11": 306, "C12": 92.8, "C13": 94.5, "C33": 123, "C44": 88.2, "C66": 107}, "density_g_per_cm3": 5.06, "hydrostatic_bulk_modulus_GPa": 117, "bulk_modulus_bounds_GPa": [117, 144], "shear_modulus_bounds_GPa": [72.4, 86.9], "universal_anisotropy_index": 1.2, "bulk_over_shear_modulus": 1.64, "young_moduli_along_x_y_z_GPa": [232, 232, 78.6], "linear_compressibilities_along_x_y_z_per_TPa": [0.92, 0.92, 6.7], "longitudinal_sound_speed_km_per_s": 6.84, "transverse_sound_speed_km_per_s": 3.97, "mean_sound_speed_km_per_s": 4.4, "debye_temperature_K": 581, "minimum_lattice_thermal_conductivity_W_per_m_K": 1.6}, "ground_state": {"method": "r²SCAN", "program": "dft", "energy_above_hull_meV_per_atom": 15, "magnetic_order": "none"}, "run_times": {"this_property": ["r²SCAN relaxation in a fixed cell for the elastic constants, 5 runs (17 atoms, 128 k-points): from 8 s (2 steps) to 27 s (7 steps) on 16 vCPUs (AMD EPYC), summing to 99 s."]}}